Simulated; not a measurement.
{"material": "amorphous SiO₂/largely crystalline HfO₂ with an oxide layer of 50% Al and 50% Ho, at 10.9×10¹⁴ cations/cm²", "family": "thinner and thicker dipole layers between amorphous silica and largely crystalline hafnia", "design": {"dopant": "Al", "codopant": "Ho", "share": 50, "cations": 12}, "added_cations_1e14_per_cm2": {"Al": 5.44, "Ho": 5.44}, "method": "Learned potentials made this structure. NEP89 quenched the two films, and PET-MAD relaxed them, and then, with every mass set to 25 u, melted the middle of the stack at 5000 K, held it at 3200 K for 4.5 ps, cooled it to 1400 K in 9 ps and then to 100 K, and relaxed it. r²SCAN in our DFT code at 500 eV (PAW, Γ point, dipole correction) then relaxed it for up to 12 steps, towards 0.12 eV/Å. Atoms tagged 0 stayed where the potentials put them, and those tagged 2 moved as one body. The undoped stacks' and crystalline oxides' values were calculated beforehand in our DFT code, with the same PAW files. A threshold shift is the vacuum step of a blank, which is the same stack with a layer of HfO₂, less this stack's. The learned potential is poor for open 4f shells, so it melted Y in place of Ho, and only the DFT relaxation tells the two apart. There Ho is trivalent, with its 4f electrons held in the core, so their levels are left out of the gap. The blank's layer has as many cations as this one. What HSE06 adds to the blank is taken from a blank with eight. No cell was tested for whether bonds still join the silica to the hafnia.", "check_against_measurements": "At this dose the method failed its check. With La, Al and Y, mean shifts from the blank were 0.37 V off, where predicting no shift gives 0.29, though the three came out in the measured order. From the stack with no layer, which wasn't the check's zero, they were 0.20 V off. The measured values were interpolated or scaled from other doses, and the other elements and quantities are unchecked at this one. Measured with Al alone, in other stacks: +40 mV for each 10¹⁴/cm² (Suarez-Segovia et al., IEEE Electron Device Letters), and +0.12 V for 0.56 nm of its oxide (Zheng et al., IEEE Transactions on Electron Devices, 2022). No measured shift was compared for Ho.", "limits": "There is no silicon channel, gate metal or fixed charge, and the layer was put at the interface by hand. The potentials have no explicit long-range electrostatics. PET-MAD's energies favour large dipoles more than r²SCAN's do, so it probably exaggerates differences between layers. The slab's free faces can set its gap. The melt's height is fixed by an assumed volume for each oxide, which the added thickness mostly repeats.", "note": "This is one small glass. Its step scatters from glass to glass by 0.6 to 1.2 V, depending on the layer, so only the mean of many is a prediction. A state's shares are as our DFT code divides it among the atoms, and another division would give other shares.", "caution": "Some of these results are doubtful; see the notes after them.", "zero_of_the_shifts": "The blank only adds HfO₂ to HfO₂, which should shift nothing, yet its vacuum step lies 0.41 ± 0.05 V from that of the stack with no layer, for an unknown cause. So the zero of these shifts is unsure by about that much, and those from the blank were mostly more negative than the measured ones. This layer's mean shift is negative from the blank and positive from the stack with no layer, so the calculation doesn't show which way it moves a threshold.", "threshold_shift_of_all_cells_V": {"mean": -0.282, "standard_error": 0.087, "cells": 128, "mean_from_the_stack_with_no_layer": 0.128}, "r2SCAN": {"vacuum_step_hafnia_less_silica_eV": -1.677, "slab_gap_eV": 4.042, "highest_filled_state_shares": {"O": 0.94, "Si": 0.01, "Hf": 0.01, "Al": 0.04, "Ho": 0.0}, "lowest_empty_state_shares": {"O": 0.41, "Si": 0.0, "Hf": 0.59, "Al": 0.0, "Ho": 0.0}, "threshold_shift_V": -0.239, "largest_force_left_eV_per_angstrom": 0.088, "dopants": {"Al": {"effective_coordination_number": 3.88, "oxygen_bond_angstrom": 1.763, "share_of_its_oxygens_on_Si": 0.37, "share_of_its_oxygens_on_Hf": 0.32}, "Ho": {"effective_coordination_number": 5.25, "oxygen_bond_angstrom": 2.253, "share_of_its_oxygens_on_Si": 0.52, "share_of_its_oxygens_on_Hf": 0.41}}, "Si_O_Si_bridges": 39, "oxygens_on_one_Si": 18, "O_O_bonds": 0}, "structure_from_the_learned_potentials": {"cell_angstrom": [10.5, 10.5, 30.0], "elements": "O Si Si Si O O O Si O O O Si Si O Si O Si Si Si O Si O O Si O O O Si Si O O O O O Si O O Si O O Si O O O O Si O O Si O O O O Si O Si O O O Si Si O O Si O O O O O O O O O O O O O O O Hf O O O Hf O O O Hf O O Hf O Hf O O O O Hf O O O Hf O O Hf O O Hf Hf Hf O O O Hf O Hf O O O O O Hf Hf Hf Hf O O O Hf Hf O O Hf O O O Hf Hf Hf O Hf O O O O Al O O O Ho O Al O Al Ho Ho O O Ho O O O O O O Ho O Ho Al O Al O O Al", "tags": "001111000001101110010001101001100011101001111100110101001111100011011110122121111112121212212111211222211221211221212212121221111222122211212221111111111111111111111111111111", "positions_angstrom": [[3.377, 3.662, 5.907], [4.443, 4.417, 6.891], [7.39, 6.819, 8.984], [6.955, 6.342, 17.289], [5.476, 5.591, 17.242], [2.211, 6.776, 14.454], [4.053, 10.207, 8.356], [3.452, 9.07, 7.353], [10.32, 10.194, 5.72], [0.429, 7.787, 7.004], [9.6, 4.135, 7.218], [8.502, 1.131, 15.846], [4.749, 0.333, 9.691], [0.727, 4.237, 5.263], [4.489, 4.436, 12.539], [2.626, 3.051, 10.217], [0.996, 7.865, 11.416], [1.226, 7.245, 8.352], [0.24, 4.218, 8.337], [3.102, 3.712, 12.95], [5.361, 7.169, 6.835], [0.87, 9.965, 8.175], [9.397, 2.346, 5.23], [7.784, 9.69, 10.191], [0.874, 1.102, 10.095], [4.699, 8.564, 6.448], [7.75, 3.511, 11.287], [9.644, 3.925, 5.631], [10.428, 0.563, 8.85], [7.042, 7.618, 16.403], [8.017, 8.242, 9.418], [4.219, 6.012, 6.768], [7.773, 5.666, 7.863], [6.551, 6.678, 5.843], [1.972, 0.368, 11.196], [4.788, 4.297, 10.941], [9.986, 3.931, 9.775], [0.819, 9.331, 6.675], [6.981, 1.548, 12.788], [2.749, 7.837, 8.19], [1.814, 3.294, 6.11], [7.928, 9.634, 11.781], [3.409, 0.35, 14.958], [6.094, 9.75, 14.218], [10.301, 4.238, 18.856], [3.147, 7.032, 13.084], [6.019, 4.172, 6.498], [0.948, 5.666, 8.448], [7.174, 3.1, 12.787], [5.018, 1.928, 9.635], [9.992, 1.498, 7.597], [0.039, 7.578, 12.681], [1.41, 1.772, 5.699], [4.142, 3.284, 9.84], [2.364, 9.515, 6.224], [7.235, 5.285, 6.353], [1.379, 9.423, 11.479], [1.805, 1.332, 12.477], [0.609, 7.644, 9.835], [8.785, 4.617, 10.769], [9.739, 4.434, 13.64], [4.112, 3.984, 8.415], [5.928, 7.349, 8.363], [10.37, 1.303, 6.016], [7.945, 5.888, 10.257], [8.656, 0.181, 14.555], [1.483, 3.366, 7.708], [8.993, 0.092, 9.495], [3.543, 0.168, 10.793], [9.839, 4.876, 12.033], [2.277, 6.857, 11.714], [8.346, 4.826, 5.237], [10.354, 9.331, 18.826], [3.366, 5.331, 22.953], [10.365, 0.08, 22.95], [8.565, 1.422, 21.023], [6.865, 7.858, 22.763], [5.096, 3.97, 20.98], [4.013, 3.697, 18.696], [3.386, 8.025, 20.62], [5.204, 6.689, 21.065], [10.387, 1.386, 19.182], [1.574, 9.249, 20.815], [10.366, 3.857, 24.338], [3.468, 9.348, 19.099], [8.614, 2.563, 24.71], [2.053, 4.997, 17.3], [1.615, 1.193, 23.232], [1.593, 1.524, 21.119], [5.115, 7.815, 24.718], [3.366, 3.855, 24.335], [8.699, 3.928, 20.869], [5.117, 1.192, 23.232], [6.853, 4.107, 19.103], [3.492, 6.452, 19.191], [8.577, 0.093, 17.165], [3.364, 2.604, 22.749], [8.607, 0.196, 19.222], [5.149, 1.438, 21.071], [1.619, 5.003, 24.769], [3.365, 0.077, 22.947], [8.615, 6.449, 23.25], [1.615, 2.563, 24.703], [6.824, 1.506, 19.044], [1.449, 5.755, 19.148], [8.616, 10.26, 24.766], [10.366, 5.333, 22.957], [6.862, 8.113, 20.628], [10.364, 9.112, 24.345], [1.613, 0.158, 19.36], [1.776, 10.194, 17.293], [5.116, 2.562, 24.704], [10.358, 2.608, 22.751], [8.617, 5.348, 19.443], [5.116, 5.002, 24.768], [10.331, 8.127, 20.65], [10.356, 7.859, 22.764], [8.613, 7.816, 24.725], [8.614, 9.249, 20.729], [6.864, 2.606, 22.75], [6.888, 6.704, 19.005], [8.615, 1.196, 23.235], [6.906, 2.764, 20.671], [5.118, 6.444, 23.246], [6.867, 3.855, 24.338], [1.598, 6.745, 21.024], [5.141, 9.188, 20.952], [3.261, 1.357, 19.234], [5.074, 0.132, 19.453], [3.366, 9.111, 24.342], [6.868, 5.331, 22.955], [1.617, 10.258, 24.763], [10.46, 2.838, 20.572], [5.114, 10.258, 24.764], [1.613, 7.816, 24.717], [8.617, 5.004, 24.77], [5.173, 5.314, 19.478], [3.391, 2.801, 20.63], [6.866, 9.11, 24.344], [1.762, 4.018, 20.397], [1.616, 6.445, 23.246], [6.866, 0.078, 22.95], [3.363, 7.856, 22.761], [8.499, 6.695, 21.1], [8.27, 5.377, 17.319], [0.369, 7.221, 14.375], [1.678, 7.454, 17.805], [10.159, 6.714, 19.223], [6.224, 10.165, 9.875], [3.328, 6.761, 16.592], [9.32, 2.444, 16.144], [3.419, 10.262, 16.651], [6.907, 1.507, 15.902], [2.93, 3.451, 17.266], [10.423, 4.086, 16.573], [2.474, 2.266, 14.54], [10.02, 5.632, 14.699], [4.206, 8.73, 16.048], [1.22, 3.278, 11.652], [0.105, 8.271, 15.699], [0.478, 3.418, 13.864], [3.711, 8.516, 13.139], [4.881, 0.484, 17.389], [4.095, 3.188, 16.002], [1.59, 2.592, 16.572], [6.57, 9.679, 16.43], [4.374, 5.976, 13.056], [5.882, 2.818, 17.154], [4.382, 9.508, 14.328], [6.771, 9.449, 18.961], [0.639, 8.771, 17.234], [5.809, 3.835, 13.251], [8.286, 3.755, 13.816], [7.451, 10.452, 13.263]]}, "structure_after_r2SCAN": {"cell_angstrom": [10.5, 10.5, 30.0], "elements": "O Si Si Si O O O Si O O O Si Si O Si O Si Si Si O Si O O Si O O O Si Si O O O O O Si O O Si O O Si O O O O Si O O Si O O O O Si O Si O O O Si Si O O Si O O O O O O O O O O O O O O O Hf O O O Hf O O O Hf O O Hf O Hf O O O O Hf O O O Hf O O Hf O O Hf Hf Hf O O O Hf O Hf O O O O O Hf Hf Hf Hf O O O Hf Hf O O Hf O O O Hf Hf Hf O Hf O O O O Al O O O Ho O Al O Al Ho Ho O O Ho O O O O O O Ho O Ho Al O Al O O Al", "tags": "001111000001101110010001101001100011101001111100110101001111100011011110122121111112121212212111211222211221211221212212121221111222122211212221111111111111111111111111111111", "positions_angstrom": [[3.377, 3.662, 5.907], [4.443, 4.417, 6.891], [7.402, 6.832, 8.952], [7.041, 6.236, 16.966], [5.55, 5.502, 16.939], [2.218, 6.765, 14.326], [4.053, 10.207, 8.356], [3.452, 9.07, 7.353], [10.32, 10.194, 5.72], [0.429, 7.787, 7.004], [9.6, 4.135, 7.218], [8.618, 1.019, 15.638], [4.781, 0.325, 9.669], [0.727, 4.237, 5.263], [4.498, 4.356, 12.502], [2.659, 2.984, 10.208], [1.002, 7.83, 11.351], [1.226, 7.245, 8.352], [0.24, 4.218, 8.337], [3.096, 3.639, 12.869], [5.361, 7.169, 6.835], [0.87, 9.965, 8.175], [9.397, 2.346, 5.23], [7.807, 9.662, 10.107], [0.887, 1.086, 10.088], [4.699, 8.564, 6.448], [7.723, 3.544, 11.203], [9.644, 3.925, 5.631], [10.428, 0.563, 8.85], [7.134, 7.506, 16.074], [8.064, 8.264, 9.271], [4.219, 6.012, 6.768], [7.773, 5.666, 7.863], [6.551, 6.678, 5.843], [2.001, 0.328, 11.145], [4.805, 4.273, 10.91], [9.982, 3.908, 9.755], [0.819, 9.331, 6.675], [7.051, 1.482, 12.605], [2.749, 7.837, 8.19], [1.814, 3.294, 6.11], [7.988, 9.507, 11.679], [3.511, 0.229, 14.742], [6.2, 9.666, 14.031], [10.41, 4.142, 18.554], [3.161, 6.967, 12.96], [6.019, 4.172, 6.498], [0.948, 5.666, 8.448], [7.194, 3.04, 12.685], [5.061, 1.915, 9.603], [9.992, 1.498, 7.597], [0.025, 7.545, 12.584], [1.41, 1.772, 5.699], [4.165, 3.253, 9.815], [2.364, 9.515, 6.224], [7.235, 5.285, 6.353], [1.451, 9.369, 11.427], [1.791, 1.282, 12.426], [0.562, 7.657, 9.795], [8.786, 4.63, 10.715], [9.747, 4.391, 13.548], [4.112, 3.984, 8.415], [5.928, 7.349, 8.363], [10.37, 1.303, 6.016], [7.983, 5.941, 10.245], [8.815, 0.143, 14.31], [1.483, 3.366, 7.708], [8.994, 0.118, 9.477], [3.589, 0.175, 10.793], [9.855, 4.85, 11.968], [2.262, 6.777, 11.612], [8.346, 4.826, 5.237], [10.46, 9.236, 18.569], [3.466, 5.235, 22.631], [10.465, -0.016, 22.628], [8.659, 1.324, 20.72], [6.965, 7.762, 22.441], [5.196, 3.885, 20.685], [4.115, 3.594, 18.417], [3.492, 7.924, 20.295], [5.306, 6.592, 20.743], [10.481, 1.281, 18.895], [1.692, 9.144, 20.51], [10.466, 3.761, 24.017], [3.592, 9.237, 18.776], [8.714, 2.467, 24.388], [2.174, 4.899, 17.002], [1.715, 1.098, 22.911], [1.694, 1.431, 20.805], [5.214, 7.72, 24.397], [3.466, 3.76, 24.014], [8.791, 3.826, 20.542], [5.217, 1.097, 22.911], [6.935, 3.992, 18.786], [3.598, 6.354, 18.864], [8.666, -0.062, 16.915], [3.464, 2.508, 22.428], [8.706, 0.087, 18.955], [5.248, 1.347, 20.766], [1.719, 4.907, 24.448], [3.465, -0.018, 22.625], [8.715, 6.353, 22.928], [1.715, 2.467, 24.382], [6.917, 1.391, 18.75], [1.544, 5.658, 18.834], [8.716, 10.164, 24.445], [10.466, 5.237, 22.636], [6.962, 8.004, 20.312], [10.464, 9.017, 24.024], [1.712, 0.07, 19.078], [1.878, 10.093, 17.026], [5.215, 2.466, 24.383], [10.458, 2.512, 22.43], [8.713, 5.244, 19.112], [5.216, 4.906, 24.447], [10.434, 8.019, 20.338], [10.456, 7.764, 22.442], [8.713, 7.721, 24.403], [8.713, 9.14, 20.443], [6.964, 2.51, 22.428], [6.984, 6.601, 18.682], [8.715, 1.1, 22.914], [7.002, 2.67, 20.355], [5.218, 6.349, 22.925], [6.967, 3.759, 24.016], [1.702, 6.643, 20.702], [5.24, 9.089, 20.663], [3.371, 1.248, 18.938], [5.183, 0.025, 19.172], [3.466, 9.015, 24.02], [6.967, 5.235, 22.633], [1.717, 10.162, 24.442], [10.56, 2.748, 20.255], [5.214, 10.162, 24.443], [1.713, 7.721, 24.395], [8.717, 4.908, 24.449], [5.274, 5.215, 19.169], [3.498, 2.711, 20.319], [6.966, 9.015, 24.023], [1.864, 3.919, 20.088], [1.716, 6.35, 22.925], [6.966, -0.018, 22.628], [3.463, 7.76, 22.44], [8.592, 6.586, 20.777], [8.349, 5.265, 17.018], [0.366, 7.168, 14.256], [1.778, 7.367, 17.52], [10.255, 6.612, 18.911], [6.243, 10.141, 9.841], [3.447, 6.662, 16.352], [9.403, 2.319, 16.047], [3.536, 10.133, 16.429], [7.02, 1.373, 15.655], [3.046, 3.357, 16.998], [10.558, 3.956, 16.307], [2.544, 2.114, 14.387], [10.047, 5.584, 14.595], [4.332, 8.615, 15.824], [1.217, 3.201, 11.598], [0.046, 8.256, 15.514], [0.486, 3.376, 13.8], [3.789, 8.422, 12.941], [5.007, 0.381, 17.118], [4.194, 3.008, 15.75], [1.687, 2.475, 16.382], [6.676, 9.559, 16.205], [4.37, 5.888, 13.034], [5.97, 2.654, 16.889], [4.496, 9.403, 14.115], [6.868, 9.33, 18.672], [0.729, 8.689, 16.989], [5.815, 3.727, 13.196], [8.309, 3.685, 13.72], [7.544, 10.397, 13.105]]}, "notes_on_the_results": {"known_limit": "Where our DFT code holds a lanthanide's 4f shell in the core, it uses pslibrary's PAW files with an added f projector. That projector was set by agreement with VASP, so a repeat in VASP isn't wholly independent. "}, "run_times": ["melt and quench of 2 cells with the learned potential PET-MAD, 64 runs (174 atoms): 2,247 to 5,195 s each on 4 vCPUs (AMD EPYC, Intel Xeon).", "r²SCAN relaxation in our DFT code, 128 runs (174 atoms): 154 to 872 s each on 16 vCPUs (AMD EPYC, Intel Xeon).", "HSE06 single point in our DFT code, 4 runs (174 atoms): 819 to 1,365 s each on 16 vCPUs (AMD EPYC, Intel Xeon)."]}